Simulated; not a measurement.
{"material": "amorphous Ge₃₁Se₅₃Te₁₆", "family": "infrared chalcogenide glasses", "design": {"base": "Se", "second": "Te", "second_percent": 16, "third": "Ge", "third_percent": 31, "fourth": null, "fourth_percent": 0}, "nominal_atomic_percent": {"Ge": 31.0, "Se": 53.0, "Te": 16.0}, "method": "One cell of this glass, which learned potentials quenched from the melt and DFT then relaxed. One cell's values scatter about the glass's. The melts were cooled under a load, which was chosen to bring six trial glasses near their measured densities. So fast a quench leaves more disorder than a real glass has, and the composition may really crystallise or unmix. VASP then calculated the cells in r²SCAN+rVV10 at one k-point, without spin. A cell counts as relaxed if no force is over 0.15 eV/Å. A learned potential proposes how the ions follow a strain or a field, and directions in which it slides are pinned. That can leave one cell's modulus a fifth too high. The moduli are Voigt's averages, an upper bound. Neighbours are counted within 0.4 Å of the sum of their covalent radii but not across four-membered rings, and their means are over the atoms. The mean bond length averages each kind of bond's median. The formation energy is from the elements' crystals and molecules, whose runs had their own cutoff and k-meshes, with no correction. The electrons' responses are plain r²SCAN's. The spectrum is of independent electrons on a finer mesh, with the empty bands raised by HSE06's shift. Tauc's line is fitted where α is 100,000 to 400,000 per cm. The index is at 1550 nm, from that spectrum alone. The index leaves out the defects' absorption, below the Tauc gap or under 0.25 eV in r²SCAN. A nearly gapless cell's index can be a fifth from the others'.", "check_against_measurements": {"summary": "Against measurements on chalcogenide films and glasses, this method's mean error, and its root-mean-square error in a change, were: density 3% low and 4% (32 cases, and 1 with no value); Young's modulus 14% low and 20% (32 cases); index 7% high and 11% (18 cases); dielectric constant κ 4% high and 24% (8 cases, and 2 with no value); Tauc gap 22% low and 29% (27 cases). Over amorphous materials of all sorts, they were 1% high and 2% for 50 bond lengths, and 1% high and 13% for 53 coordination numbers. Between like materials the Tauc gap did no better than predicting no change. There were too few cases to judge dielectric constant κ. No formation energy or thermal conductivity was compared.", "properties": {"density": {"bar": "met", "least_change_taken_as_resolved": "10%"}, "Young's modulus": {"bar": "missed, with an error in a change of 20%, against a bar of 13% and 44% for predicting no change", "least_change_taken_as_resolved": "22%"}, "refractive index": {"bar": "missed, with an error in a change of 11%, against a bar of 3.5% and 22% for predicting no change", "least_change_taken_as_resolved": "13%"}, "mean bond length": {"bar": "missed, with an error in a change of 2.7% among films, against a bar of 2% and 22% for predicting no change", "least_change_taken_as_resolved": "4%"}, "mean coordination number": {"bar": "missed, with an error in a change of 13% (15% among films), against a bar of 10% and 69% for predicting no change", "least_change_taken_as_resolved": "17%"}}, "failed": {"Tauc gap, between like materials": "an error in a change of 29%, against a bar of 9% and 24% for predicting no change"}}, "atoms_in_the_cell": {"Ge": 31, "Se": 53, "Te": 16}, "density_g_per_cm3": 4.431, "youngs_modulus_gpa": 17.727, "mean_coordination": 2.62, "mean_bond_length_angstrom": 2.435, "formation_energy_ev_per_atom": -0.145, "refractive_index": 2.78, "tauc_gap_ev": 1.445, "bulk_modulus_gpa": 13.989, "shear_modulus_gpa": 6.877, "hse06_gap_between_levels_at_gamma_ev": 1.225, "failures": ["It gave no response to a field. Its ε∞ was very uneven or far too large, as a level in the gap can make it, and is left out."], "structure_from_the_learned_potential": {"cubic_cell_side_angstrom": 14.7, "positions_angstrom": {"Ge": [[5.729, 0.266, 2.099], [2.949, 13.847, 11.086], [5.579, 2.356, 14.492], [14.063, 13.926, 12.875], [11.172, 2.179, 6.267], [9.149, 12.953, 1.966], [14.452, 1.331, 6.872], [3.672, 6.712, 3.416], [8.023, 0.072, 8.64], [8.996, 7.279, 5.805], [3.742, 4.31, 11.957], [10.781, 9.035, 8.319], [0.686, 6.422, 10.323], [4.866, 1.663, 9.383], [1.069, 10.968, 13.095], [9.777, 14.407, 5.275], [0.556, 11.081, 5.433], [2.932, 8.708, 14.67], [9.561, 5.506, 2.654], [6.381, 9.559, 13.955], [2.107, 3.505, 4.221], [8.913, 9.423, 11.459], [14.481, 9.27, 8.411], [6.891, 8.136, 2.782], [1.139, 10.966, 2.241], [12.625, 4.566, 12.103], [5.113, 12.384, 8.876], [8.899, 12.045, 13.786], [7.253, 9.534, 8.121], [12.25, 5.356, 1.08], [11.016, 2.192, 9.815]], "Se": [[5.796, 5.491, 12.229], [8.854, 5.078, 4.907], [5.312, 7.962, 4.536], [9.249, 10.68, 7.609], [13.36, 5.159, 9.917], [3.379, 3.224, 14.052], [3.696, 11.634, 10.666], [7.064, 13.25, 3.095], [5.398, 14.686, 14.462], [10.387, 7.923, 10.378], [1.814, 5.732, 12.304], [3.619, 6.686, 1.045], [5.366, 10.685, 7.206], [4.239, 4.522, 4.049], [6.491, 2.522, 1.996], [14.457, 7.205, 7.22], [9.523, 10.812, 1.014], [10.108, 11.455, 11.84], [3.395, 3.533, 9.687], [11.436, 7.004, 2.605], [14.52, 4.54, 1.357], [8.339, 8.269, 13.465], [9.644, 1.927, 4.483], [4.83, 0.56, 11.44], [11.561, 14.607, 6.827], [13.248, 3.144, 5.776], [7.015, 2.27, 8.645], [12.559, 10.614, 8.255], [10.598, 3.687, 1.5], [14.608, 12.995, 2.346], [6.583, 11.82, 13.277], [12.8, 1.008, 13.894], [9.932, 0.095, 10.092], [0.095, 8.715, 10.689], [7.812, 13.791, 6.456], [1.661, 7.451, 4.365], [9.404, 14.215, 14.648], [4.416, 8.746, 12.81], [2.505, 10.588, 4.131], [10.56, 3.455, 11.772], [5.869, 9.86, 1.538], [7.32, 7.254, 7.495], [1.708, 14.301, 9.064], [11.157, 7.256, 6.809], [10.739, 12.922, 3.712], [10.186, 3.469, 8.02], [1.434, 10.759, 7.625], [6.772, 9.519, 10.422], [1.757, 6.411, 8.216], [7.145, 13.0, 9.936], [0.681, 8.587, 13.936], [13.586, 11.863, 13.929], [2.763, 11.114, 0.5]], "Te": [[14.351, 3.0, 13.419], [0.207, 5.383, 3.948], [13.55, 13.788, 10.272], [0.307, 13.637, 4.82], [1.854, 1.628, 2.393], [7.134, 3.374, 12.667], [12.047, 6.628, 13.529], [2.1, 2.671, 6.66], [13.197, 9.711, 4.617], [1.863, 14.372, 13.36], [3.59, 14.558, 3.562], [14.057, 9.108, 1.94], [3.949, 14.505, 7.636], [7.391, 6.051, 1.339], [13.667, 1.824, 9.774], [8.873, 9.198, 4.06]]}}, "structure_relaxed_by_dft": {"cubic_cell_side_angstrom": 14.701, "positions_angstrom": {"Ge": [[5.79, 0.275, 1.703], [2.98, 14.045, 10.889], [5.678, 2.514, 14.263], [14.048, 13.987, 12.966], [11.187, 2.15, 6.315], [9.184, 12.974, 1.912], [14.506, 1.286, 6.733], [3.625, 6.716, 3.461], [7.858, 0.116, 8.573], [9.004, 7.195, 5.896], [3.755, 4.731, 12.072], [10.832, 8.896, 8.407], [0.627, 6.319, 10.496], [4.442, 1.949, 8.788], [1.035, 11.095, 13.145], [9.765, 14.321, 5.344], [0.61, 11.152, 5.523], [2.85, 8.823, 0.029], [9.588, 5.463, 2.763], [6.366, 9.571, 14.019], [2.14, 3.439, 4.017], [8.883, 9.349, 11.485], [14.605, 9.073, 8.441], [6.899, 8.081, 2.845], [1.131, 11.081, 2.293], [12.51, 4.521, 12.169], [5.059, 12.268, 8.855], [8.936, 11.996, 13.749], [7.284, 9.424, 8.184], [12.237, 5.339, 1.14], [10.978, 2.095, 9.855]], "Se": [[5.719, 5.973, 12.735], [8.822, 5.006, 4.982], [5.316, 7.895, 4.601], [9.307, 10.574, 7.736], [13.195, 5.25, 10.032], [3.449, 3.288, 13.964], [3.696, 11.754, 10.744], [7.081, 13.385, 2.947], [5.598, 0.132, 14.028], [10.336, 7.781, 10.456], [1.564, 5.692, 12.575], [3.476, 6.794, 1.097], [5.428, 10.539, 7.23], [4.25, 4.444, 3.594], [6.599, 2.505, 1.786], [14.457, 6.941, 7.415], [9.543, 10.8, 1.014], [10.112, 11.379, 11.791], [3.926, 4.41, 9.774], [11.441, 6.992, 2.682], [14.536, 4.597, 1.26], [8.335, 8.277, 13.552], [9.489, 1.865, 4.671], [4.669, 0.935, 11.021], [11.598, 14.56, 6.853], [13.241, 3.088, 5.661], [6.895, 2.225, 8.323], [12.651, 10.41, 8.384], [10.666, 3.624, 1.683], [14.466, 13.029, 2.468], [6.595, 11.809, 13.293], [12.88, 1.039, 14.121], [9.774, 0.072, 10.071], [0.436, 8.692, 10.722], [7.898, 13.503, 6.522], [1.707, 7.252, 4.694], [9.498, 14.172, 14.554], [4.35, 8.857, 12.862], [2.529, 10.729, 4.156], [10.524, 3.271, 11.871], [5.877, 9.823, 1.618], [7.345, 7.133, 7.585], [1.723, 14.236, 8.829], [11.189, 7.165, 6.833], [10.755, 12.957, 3.674], [10.336, 3.511, 8.09], [1.474, 10.687, 7.684], [6.744, 9.445, 10.467], [1.74, 5.889, 8.461], [7.011, 13.065, 9.93], [0.603, 8.717, 14.014], [13.585, 11.946, 14.067], [2.779, 11.221, 0.534]], "Te": [[14.362, 3.035, 13.449], [0.232, 5.329, 3.912], [13.379, 13.712, 10.449], [0.508, 13.745, 4.823], [1.758, 1.64, 2.14], [7.08, 3.831, 12.53], [11.897, 6.568, 13.601], [2.221, 2.547, 6.414], [13.251, 9.84, 4.71], [1.883, 14.445, 13.226], [3.594, 14.538, 3.091], [14.165, 9.129, 2.049], [3.842, 14.041, 7.342], [7.464, 6.032, 1.367], [13.606, 1.676, 9.801], [8.895, 9.117, 4.146]]}}, "run_times": ["melt and quench on a learned NEP in LAMMPS, and an anneal on PET-MAD-S 1.6, 6 runs (100 atoms): 915 to 983 s each on 4 vCPUs (AMD EPYC).", "r²SCAN+rVV10 relaxation in VASP, 6 runs (100 atoms): 454 to 2,380 s each on 16 vCPUs (AMD EPYC).", "r²SCAN response to a field in VASP, 4 runs (100 atoms): 1,493 to 2,316 s each on 16 vCPUs (AMD EPYC, Intel Xeon).", "r²SCAN+rVV10 force constants in VASP, 4 runs (100 atoms): 477 to 896 s each on 16 vCPUs (AMD EPYC, Intel Xeon).", "r²SCAN+rVV10 elastic constants in VASP, 6 runs (100 atoms): 663 to 1,082 s each on 16 vCPUs (AMD EPYC, Intel Xeon).", "HSE06 levels in VASP, 4 runs (100 atoms): 159 to 297 s each on 16 vCPUs (AMD EPYC, Intel Xeon).", "r²SCAN optical spectrum in VASP, 4 runs (100 atoms): 488 to 736 s each on 16 vCPUs (AMD EPYC, Intel Xeon)."]}